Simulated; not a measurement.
{"formula": "Th7Rh3", "space_group": "P6_3mc", "property": "relaxed structure and ground state", "method": {"name": "RPBE", "program": "dft", "in_general": "The crystal is relaxed with density functional theory in a plane-wave PAW code, using RPBE, a GGA functional, with spin. DFT starts from a learned potential's guess (PET-MAD or PET-OMat) where that lies near the starting structure, and from the starting structure too where the guess goes far. A few collinear magnetic orders are tried wherever a moment survives, and the relaxation keeps the starting symmetry unless such an order lowers it. All this is at 0 K, for perfectly ordered crystals, without zero-point energy, spin–orbit coupling, a Hubbard U or long-range dispersion forces."}, "notes": ["Thorium has no stable isotope, so this crystal is radioactive."], "values": {"volume_Å3_per_atom": 28.05, "density_g_per_cm3": 11.44, "formation_energy_eV_per_atom": -0.586, "band_gap_eV": 0.0, "magnetic_order": "none"}, "structure": {"cell": {"a": 10.101, "c": 6.35}, "sites": [["Th", "2b", "1/3", "2/3", 0], ["Th", "6c", 0.1278, 0.8722, 0.1761], ["Th", "6c", 0.457, 0.543, 0.4749], ["Rh", "6c", 0.186, 0.814, 0.7325]], "relaxed_in": "RPBE", "starting_structure": "a measured one from the Crystallography Open Database", "before_relaxation": {"space_group": "P6_3mc", "cell": {"a": 10.028, "c": 6.293}, "sites": [["Th", "2b", "1/3", "2/3", 0], ["Th", "6c", 0.126, 0.874, 0.19], ["Th", "6c", 0.456, 0.544, 0.47], ["Rh", "6c", 0.185, 0.815, 0.75]]}}, "measured": ["Measured at an unlisted temperature: a = 10.028 Å and c = 6.293 Å (Ferro and Rambaldi, Acta Crystallographica 14, 1094, 1961; COD 2310902). The relaxed volume is 2.4% larger. In the measured cell, the relaxed fractional coordinates put every atom within 0.09 Å of its measured place."], "notes_on_the_results": {"notes": ["Relaxed Th₇Rh₃: space group P6_3mc, 20 atoms in the primitive cell, 28.05 Å³ per atom, 11.44 g/cm³", "Neighbours: Th1 has 3 Rh at 3.09 Å and 12 Th at 3.67 to 3.97 Å. Th2 has 4 Rh (2 at 2.91, 1 at 3.00 and 1 at 3.68 Å) and 11 Th at 3.66 to 3.88 Å. Th3 has 4 Rh (2 at 2.90 and 2 at 3.61 Å, the nearest two 101° apart) and 11 Th at 3.51 to 3.97 Å. Rh has 9 Th (6 at 2.90 to 3.09 and 3 at 3.61 to 3.68 Å).", "Formation energy: −0.586 eV per atom, from fcc Th (space group Fm-3m) and fcc Rh (space group Fm-3m).", "Magnetism: no moments. No lower state came from starting with parallel or opposed spins.", "Band gap (RPBE): none, so it is a metal. The density of states at the Fermi level, averaged over about 0.1 eV, is 1.17 per eV per atom."]}, "run_times": {"this_calculation": ["RPBE single point, 9 runs (20 atoms): from 28 s (96 k-points, light settings) to 77 s (36 k-points, spin-polarised) on 4 vCPUs (AMD EPYC), summing to 9.0 min.", "RPBE single point, 3 runs (20 atoms, 96 k-points, spin-polarised, light settings): 24 to 92 s each on 16 vCPUs, summing to 2.4 min.", "RPBE relaxation (20 atoms, 96 k-points, 7 steps): 44 s on 16 vCPUs (AMD EPYC).", "RPBE single point with band energies (20 atoms, 96 k-points, bands at 72 k-points): 1.9 min on 16 vCPUs (Intel Xeon).", "Together these used 2.0 vCPU-hours."]}}